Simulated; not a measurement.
{"formula": "KCoRhF6", "space_group": "P312", "property": "band gap", "method": {"name": "HSE06, without phonons or spin–orbit coupling", "program": "dft", "known_error": "In our tests on 44 magnetic insulators of 3d metals, HSE06 missed the measured gap, mostly an edge of absorption, by 0.7 eV on average, and was usually too wide."}, "notes": ["HSE06's band edges were sought on its k-mesh, at points where the ground state's bands lie at or near their edges, and where its own levels pointed to a narrower gap. So a place that symmetry doesn't fix is usually taken from those bands, and is only rough.", "Excitations within a partly filled d shell can absorb light far below this gap.", "Coordinates of k are in the reciprocal axes of the conventional cell.", "The remaining notes are on the crystal's structure and ground state.", "r²SCAN+U can choose the wrong magnetic order, or give one to a crystal that really has none."], "caution": "The crystal's structure or ground state is in some doubt; see the notes after the results.", "values": {"band_gap_eV": 4.25, "gap_type": "direct", "valence_top_at": "near k = (0.67, −0.33, 0.3)", "conduction_bottom_at": "near k = (0.67, −0.33, 0.3)", "least_direct_gap_eV": 4.25, "sizes_of_the_largest_moments_within_atomic_spheres_μB": {"Co": 2.66}}, "structure": {"cell": {"a": 5.34, "c": 5.746}, "sites": [["K", "1a", 0, 0, 0], ["Co", "1d", "1/3", "2/3", 0.5], ["Rh", "1f", "2/3", "1/3", 0.5], ["F", "6l", 0.3637, 0.0094, 0.686]], "relaxed_in": "r²SCAN+U (U = 2.3 eV on Co)", "starting_structure": "a calculated one from the Alexandria database"}, "ground_state": {"method": "r²SCAN+U", "program": "dft", "energy_above_hull_meV_per_atom": 6, "band_gap_eV": 2.71, "magnetic_order": "ferromagnetic", "kind_of_order_is_decided_in_this_method": false}, "notes_on_the_results": {"notes": ["Both edges belong to the minority spin.", "The remaining notes are on the crystal's structure and ground state.", "The magnetic order is undecided, since the lowest states are too close to rank with confidence."]}, "run_times": {"this_property": ["HSE06 single point with band energies (9 atoms, 4×4×4 k-mesh, bands at 4 k-points, spin-polarised): 66 s on 16 vCPUs (Intel Xeon)."]}}